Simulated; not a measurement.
{"material": "Au₃Zn on AlP(110)", "family": "metallic compounds on III–V and II–VI semiconductors", "design": {"semiconductor": "AlP", "face": "(110)", "contact": "Au3Zn"}, "name": "Au₃Zn on AlP(110)", "semiconductor": "AlP", "semiconductor_face": "(110)", "contact": "Au3Zn", "contact_structure": "relaxed from COD 1510522", "contact_space_group": "Cmce", "spin": "none, so any magnetic order is left out", "terminating_element": null, "segregated_element": null, "method": "Periodic cells of alternating semiconductor and contact, each with two interfaces and its own orientation of the contact, which takes the strain. The learned potential PET-MAD chose each cell's endings and arrangement. Our DFT code then relaxed all but the semiconductor's middle in r²SCAN (PAW, 480 eV). A barrier joins r²SCAN's Fermi level to the bulk's HSE06 band edges through the electrostatic potential in that middle, with spin–orbit coupling in the valence edge. It and the interface energy are means of the cell's two interfaces. The interface energy is against the bulk semiconductor and the strained contact, whose strain energy is the learned potential's, at the chemical potentials given, which are in the middle of any range that is left free, and against the pure element for any added atoms. That with no reservoir has each cell at the potentials that favour it least, of those that the two crystals allow. A relaxation has settled once its forces are under 0.12 eV/Å and the next step promises under 0.03 eV, or once they are under 0.35 eV/Å and two steps have gained under 0.03 eV.", "check_against_measurements": {"summary": "This method failed its comparison with measurements on such contacts. Against 47 published barriers of cleanly laid contacts on III–V crystals, nearly all pure metals and two on an antimony-covered face, it was 0.30 eV off (root mean square), and 0.19 eV too low on average. The difference between two contacts on one crystal was 0.22 eV off, which is worse than the 0.17 eV of predicting none, though the difference between two semiconductors under one metal did beat that. These compounds, the ordered alloys and interface energies are unchecked. So these values are this method's, and aren't known to be a real contact's.", "properties": {}}, "notes": ["every interface is clean and at 0 K; the search lets the outer 3 to 4 Å of each crystal mix, which for a reactive metal can take up most or all of the contact, as that may be only 11 Å thick", "the search is short and can miss the lowest arrangement, and the barriers have no image lowering or band bending", "the k-mesh is shifted to leave out the zone's centre, so states at a band's very edge aren't sampled; a negative barrier means that the Fermi level lies in the band, and its size is rough", "VASP supplied the band edges' small steps from the k-mesh to the true extrema, and the spin–orbit shift"], "electron_barrier_eV": 1.0, "hole_barrier_eV": 1.26, "hse06_band_gap_eV": 2.26, "interface_energy_J_per_m2": 0.8, "interface_energy_with_no_reservoir_J_per_m2": 0.98, "values_are": "means over the cells", "cells_without_a_result": 0, "barrier_standard_error_eV": 0.08, "barrier_standard_error_is": "from the 0.14 eV by which such a contact's cells usually scatter", "chemical_potentials_against_the_elements_eV": {"Al": -0.75, "P": -0.75, "Au": -0.1, "Zn": -0.31}, "cells": [{"contact_face": "(310)", "contact_strains_percent": [-2.3, -3.1], "area_angstrom2": 63.5, "formula": "Al40Au42P37Zn14", "electron_barrier_eV": 0.97, "hole_barrier_eV": 1.29, "interface_energy_J_per_m2": 0.75, "rough_electron_barriers_at_the_semiconductors_upper_and_lower_faces_from_the_field_in_its_middle_eV": [1.02, 0.91], "k_mesh": [6, 2, 1], "largest_force_eV_per_angstrom": 0.047, "relaxation_settled": true, "thickest_mixed_layer_angstrom": 1.5, "contact_atoms": 56, "contact_atoms_over_3.6_angstrom_from_the_semiconductors": 36, "structure_from_the_learned_potential": {"lattice_angstrom": [[0.0, 5.472, 0.0], [-11.608, 0.0, 0.0], [4.401, -2.145, 40.189]], "species": ["Zn", "Au", "Au", "Zn", "Au", "Au", "Au", "Zn", "Au", "Au", "Au", "Zn", "Au", "Au", "Al", "Al", "Al", "P", "P", "Al", "P", "Al", "P", "Al", "Al", "Al", "Al", "P", "P", "P", "Al", "P", "Al", "P", "Al", "P", "Al", "P", "Al", "P", "Al", "P", "Al", "P", "Al", "P", "Al", "P", "Al", "P", "Al", "P", "Al", "P", "Al", "P", "Al", "P", "Al", "P", "Al", "P", "Al", "P", "Al", "P", "Al", "P", "Al", "P", "Al", "P", "P", "P", "P", "Al", "Al", "Al", "Al", "Al", "Al", "P", "P", "P", "P", "P", "Al", "P", "Al", "Al", "Au", "Zn", "Au", "Zn", "Au", "Au", "Au", "Al", "Au", "Au", "Au", "Zn", "Au", "Zn", "Au", "Au", "Au", "Au", "Au", "Zn", "Au", "Au", "Zn", "Au", "Au", "Au", "Au", "Zn", "Au", "Au", "Zn", "Au", "Au", "Au", "Au", "Zn", "Au", "Au", "Zn", "Au", "Au", "Au", "Au"], "cartesian_positions_angstrom": [[-4.466, 2.794, -15.853], [-6.671, 1.424, -15.54], [-6.804, 4.154, -15.473], [-9.378, 3.112, -15.306], [-0.02, 4.456, -14.889], [-9.244, 0.34, -14.641], [-2.369, 2.94, -14.182], [-2.162, 0.197, -13.732], [-4.585, 1.365, -13.325], [-11.37, 1.642, -13.281], [-7.994, 2.415, -13.242], [-6.77, 5.515, -13.202], [-0.064, 4.524, -12.04], [-3.651, 4.25, -12.0], [-1.664, 2.601, -11.722], [-9.868, 2.823, -11.554], [-5.61, 2.731, -11.469], [-7.594, 4.119, -11.52], [-1.936, 1.361, -9.717], [-3.864, 5.394, -9.806], [-9.682, 1.401, -9.658], [-11.599, 5.455, -9.738], [-5.77, 1.323, -9.595], [-7.747, 5.505, -9.602], [-1.934, 2.731, -7.76], [-5.784, 2.742, -7.704], [-9.678, 2.746, -7.705], [-3.849, 4.108, -7.787], [-0.003, 4.106, -7.778], [-7.738, 4.099, -7.711], [-0.006, -0.007, -5.814], [-1.932, 1.369, -5.82], [-7.735, 0.009, -5.784], [-9.678, 1.359, -5.796], [-3.86, -0.008, -5.82], [-5.794, 1.362, -5.79], [-9.673, 2.736, -3.869], [0.0, 4.104, -3.869], [-5.804, 2.736, -3.869], [-7.738, 4.104, -3.869], [-1.935, 2.736, -3.869], [-3.869, 4.104, -3.869], [-7.738, 0.0, -1.935], [-9.673, 1.368, -1.935], [-3.869, 0.0, -1.935], [-5.804, 1.368, -1.935], [0.0, 0.0, -1.935], [-1.935, 1.368, -1.935], [-5.804, 2.736, 0.0], [-7.738, 4.104, 0.0], [-1.935, 2.736, 0.0], [-3.869, 4.104, 0.0], [-9.673, 2.736, 0.0], [-11.608, 4.104, 0.0], [-3.869, 0.0, 1.935], [-5.804, 1.368, 1.935], [0.0, 0.0, 1.935], [-1.935, 1.368, 1.935], [-7.738, 0.0, 1.935], [-9.673, 1.368, 1.935], [-1.935, 2.736, 3.869], [-3.869, 4.104, 3.869], [-9.673, 2.736, 3.869], [-11.608, 4.104, 3.869], [-5.804, 2.736, 3.869], [-7.738, 4.104, 3.869], [-0.009, -0.002, 5.806], [-1.936, 1.372, 5.818], [-7.74, 0.002, 5.8], [-9.679, 1.364, 5.806], [-3.87, 0.006, 5.794], [-5.807, 1.369, 5.81], [-3.872, 4.103, 7.712], [-7.744, 4.095, 7.727], [-0.012, 4.1, 7.743], [-9.682, 2.741, 7.737], [-5.802, 2.736, 7.754], [-1.948, 2.728, 7.775], [-3.893, 5.45, 9.647], [-7.73, 5.477, 9.643], [-0.026, 5.482, 9.666], [-9.673, 1.354, 9.674], [-5.812, 1.369, 9.701], [-1.958, 1.359, 9.738], [-3.921, 4.042, 11.53], [-0.023, 4.12, 11.585], [-9.715, 2.724, 11.588], [-7.722, 4.131, 11.604], [-1.958, 2.733, 11.699], [-5.846, 2.64, 11.743], [-6.873, 0.448, 13.1], [-4.129, 5.555, 13.24], [-11.529, 5.425, 13.64], [-8.975, 4.503, 13.77], [-9.418, 1.826, 13.882], [-2.208, 1.76, 14.044], [-5.216, 2.168, 14.263], [-11.644, 3.001, 14.55], [-2.356, 4.494, 14.873], [-5.131, 4.628, 15.551], [-7.545, 3.19, 15.682], [-7.564, 0.527, 15.799], [-10.113, 4.743, 16.136], [-0.961, 0.722, 16.443], [-10.23, 1.961, 16.57], [-0.942, 3.436, 17.12], [-3.575, 2.392, 16.623], [-3.087, 5.239, 17.667], [-5.667, 0.84, 17.728], [-5.794, 3.511, 17.908], [-8.135, 2.08, 18.394], [-8.167, 4.814, 18.264], [-10.436, 3.421, 18.889], [-10.62, 0.64, 19.081], [-1.638, 1.641, 19.22], [-1.173, 4.391, 19.83], [-3.795, 3.368, 19.716], [-3.913, 0.611, 20.106], [-6.211, 2.042, 20.427], [-6.233, 4.773, 20.396], [-8.533, 0.707, 20.81], [-8.686, 3.441, 21.108], [-11.346, 2.45, 21.349], [-10.799, 5.157, 21.872], [-1.821, 0.676, 22.038], [-1.99, 3.446, 22.283], [-4.268, 2.077, 22.48], [-4.326, 4.798, 22.611], [-6.58, 3.383, 22.921], [-6.824, 0.612, 23.04], [-9.382, 1.68, 23.294], [-8.843, 4.384, 23.97], [-11.428, 3.321, 24.341]]}, "structure_relaxed_in_r2scan": {"lattice_angstrom": [[0.0, 5.472, 0.0], [-11.608, 0.0, 0.0], [4.516, -2.119, 40.11]], "species": ["Zn", "Au", "Au", "Zn", "Au", "Au", "Au", "Zn", "Au", "Au", "Au", "Zn", "Au", "Au", "Al", "Al", "Al", "P", "P", "Al", "P", "Al", "P", "Al", "Al", "Al", "Al", "P", "P", "P", "Al", "P", "Al", "P", "Al", "P", "Al", "P", "Al", "P", "Al", "P", "Al", "P", "Al", "P", "Al", "P", "Al", "P", "Al", "P", "Al", "P", "Al", "P", "Al", "P", "Al", "P", "Al", "P", "Al", "P", "Al", "P", "Al", "P", "Al", "P", "Al", "P", "P", "P", "P", "Al", "Al", "Al", "Al", "Al", "Al", "P", "P", "P", "P", "P", "Al", "P", "Al", "Al", "Au", "Zn", "Au", "Zn", "Au", "Au", "Au", "Al", "Au", "Au", "Au", "Zn", "Au", "Zn", "Au", "Au", "Au", "Au", "Au", "Zn", "Au", "Au", "Zn", "Au", "Au", "Au", "Au", "Zn", "Au", "Au", "Zn", "Au", "Au", "Au", "Au", "Zn", "Au", "Au", "Zn", "Au", "Au", "Au", "Au"], "cartesian_positions_angstrom": [[-4.503, 2.773, -15.788], [-6.716, 1.382, -15.587], [-6.847, 4.113, -15.5], [-9.457, 3.092, -15.268], [-0.086, 4.483, -14.866], [-9.3, 0.363, -14.73], [-2.368, 2.896, -14.142], [-2.222, 0.185, -13.767], [-4.65, 1.346, -13.362], [-11.339, 1.602, -13.216], [-7.966, 2.417, -13.288], [-6.874, 5.488, -13.269], [0.01, 4.531, -12.043], [-3.629, 4.226, -11.992], [-1.583, 2.603, -11.705], [-9.823, 2.82, -11.558], [-5.607, 2.718, -11.471], [-7.56, 4.107, -11.523], [-1.925, 1.376, -9.707], [-3.854, 5.41, -9.809], [-9.663, 1.404, -9.661], [-11.588, 5.469, -9.747], [-5.763, 1.329, -9.595], [-7.734, 5.507, -9.596], [-1.928, 2.742, -7.761], [-5.773, 2.745, -7.708], [-9.672, 2.747, -7.714], [-3.845, 4.12, -7.787], [0.006, 4.116, -7.78], [-7.728, 4.1, -7.706], [-0.003, -0.006, -5.82], [-1.928, 1.376, -5.819], [-7.732, 0.011, -5.789], [-9.676, 1.364, -5.796], [-3.854, -0.004, -5.823], [-5.79, 1.367, -5.789], [-9.673, 2.736, -3.869], [0.0, 4.104, -3.869], [-5.804, 2.736, -3.869], [-7.738, 4.104, -3.869], [-1.935, 2.736, -3.869], [-3.869, 4.104, -3.869], [-7.738, 0.0, -1.935], [-9.673, 1.368, -1.935], [-3.869, 0.0, -1.935], [-5.804, 1.368, -1.935], [0.0, 0.0, -1.935], [-1.935, 1.368, -1.935], [-5.804, 2.736, 0.0], [-7.738, 4.104, 0.0], [-1.935, 2.736, 0.0], [-3.869, 4.104, 0.0], [-9.673, 2.736, 0.0], [-11.608, 4.104, 0.0], [-3.869, 0.0, 1.935], [-5.804, 1.368, 1.935], [0.0, 0.0, 1.935], [-1.935, 1.368, 1.935], [-7.738, 0.0, 1.935], [-9.673, 1.368, 1.935], [-1.935, 2.736, 3.869], [-3.869, 4.104, 3.869], [-9.673, 2.736, 3.869], [-11.608, 4.104, 3.869], [-5.804, 2.736, 3.869], [-7.738, 4.104, 3.869], [-0.01, -0.004, 5.814], [-1.935, 1.378, 5.827], [-7.74, 0.002, 5.806], [-9.681, 1.367, 5.812], [-3.868, 0.006, 5.797], [-5.806, 1.371, 5.812], [-3.871, 4.102, 7.715], [-7.745, 4.098, 7.736], [-0.012, 4.102, 7.761], [-9.681, 2.738, 7.754], [-5.804, 2.736, 7.762], [-1.946, 2.726, 7.796], [-3.902, 5.451, 9.653], [-7.723, 5.475, 9.66], [-0.028, 5.495, 9.687], [-9.672, 1.352, 9.689], [-5.812, 1.381, 9.71], [-1.964, 1.367, 9.766], [-3.947, 4.023, 11.521], [-0.022, 4.098, 11.594], [-9.693, 2.731, 11.601], [-7.703, 4.124, 11.61], [-1.98, 2.741, 11.748], [-5.853, 2.605, 11.792], [-6.89, 0.479, 13.09], [-4.141, 5.526, 13.243], [-11.506, 5.42, 13.618], [-8.96, 4.489, 13.79], [-9.382, 1.814, 13.893], [-2.247, 1.765, 14.084], [-5.215, 2.125, 14.362], [-11.645, 2.964, 14.545], [-2.342, 4.498, 14.867], [-5.147, 4.652, 15.543], [-7.557, 3.198, 15.735], [-7.591, 0.527, 15.849], [-10.142, 4.7, 16.16], [-0.924, 0.684, 16.479], [-10.261, 1.935, 16.578], [-0.946, 3.446, 17.095], [-3.59, 2.439, 16.698], [-3.1, 5.254, 17.63], [-5.663, 0.828, 17.771], [-5.826, 3.508, 17.905], [-8.163, 2.085, 18.399], [-8.163, 4.822, 18.263], [-10.436, 3.438, 18.871], [-10.606, 0.64, 19.099], [-1.64, 1.644, 19.16], [-1.158, 4.407, 19.791], [-3.784, 3.379, 19.663], [-3.915, 0.627, 20.087], [-6.211, 2.052, 20.397], [-6.227, 4.776, 20.372], [-8.515, 0.691, 20.781], [-8.7, 3.447, 21.072], [-11.346, 2.44, 21.294], [-10.804, 5.154, 21.86], [-1.836, 0.694, 21.959], [-2.012, 3.44, 22.18], [-4.272, 2.086, 22.46], [-4.302, 4.814, 22.531], [-6.562, 3.396, 22.834], [-6.796, 0.637, 22.998], [-9.349, 1.674, 23.251], [-8.817, 4.383, 23.861], [-11.395, 3.317, 24.228]]}}, {"contact_face": "(100)", "contact_strains_percent": [2.7, -3.5], "area_angstrom2": 63.5, "formula": "Al39Au39P39Zn17", "electron_barrier_eV": 1.07, "hole_barrier_eV": 1.19, "interface_energy_J_per_m2": 0.81, "rough_electron_barriers_at_the_semiconductors_upper_and_lower_faces_from_the_field_in_its_middle_eV": [1.16, 0.97], "k_mesh": [6, 2, 1], "largest_force_eV_per_angstrom": 0.044, "relaxation_settled": true, "thickest_mixed_layer_angstrom": 0.0, "contact_atoms": 56, "contact_atoms_over_3.6_angstrom_from_the_semiconductors": 39, "structure_from_the_learned_potential": {"lattice_angstrom": [[0.0, 5.472, 0.0], [-11.608, 0.0, 0.0], [-3.901, -0.24, 40.639]], "species": ["Au", "Au", "Au", "Au", "Au", "Au", "Au", "Au", "Zn", "Zn", "Zn", "Zn", "Au", "Au", "Au", "Au", "Zn", "P", "Al", "Al", "P", "Al", "P", "P", "P", "Al", "P", "Al", "Al", "Al", "Al", "Al", "P", "P", "P", "Al", "P", "Al", "P", "Al", "P", "Al", "P", "Al", "P", "Al", "P", "Al", "P", "Al", "P", "Al", "P", "Al", "P", "Al", "P", "Al", "P", "Al", "P", "Al", "P", "Al", "P", "Al", "P", "Al", "P", "Al", "P", "Al", "P", "Al", "P", "Al", "P", "P", "P", "P", "Al", "Al", "Al", "Al", "Al", "Al", "P", "P", "P", "P", "P", "P", "Al", "Al", "Al", "Au", "Zn", "Zn", "Au", "Au", "Au", "Zn", "Zn", "Au", "Au", "Au", "Au", "Au", "Au", "Au", "Zn", "Zn", "Zn", "Zn", "Au", "Au", "Au", "Au", "Au", "Au", "Au", "Au", "Au", "Au", "Au", "Au", "Au", "Au", "Au", "Au", "Zn", "Zn", "Zn", "Zn"], "cartesian_positions_angstrom": [[-8.702, 3.206, -16.495], [-5.801, 0.416, -16.226], [-0.029, 3.226, -16.277], [-8.666, 0.479, -16.382], [-11.66, 0.461, -16.116], [-5.829, 3.171, -16.205], [-2.95, 3.235, -16.085], [-2.939, 0.479, -16.037], [-9.989, 4.461, -14.561], [-1.341, 2.123, -14.4], [-4.516, 4.469, -14.236], [-7.621, 2.7, -14.113], [-10.046, 1.803, -14.014], [-5.316, 1.695, -13.767], [-7.656, 5.401, -13.72], [-2.798, 0.7, -12.969], [-0.231, 0.223, -13.112], [-3.806, 4.217, -11.69], [-9.675, 2.716, -11.707], [-5.745, 2.806, -11.611], [-7.722, 4.123, -11.662], [-1.999, 2.672, -11.561], [-0.04, 4.03, -11.544], [-9.677, 1.356, -9.747], [-5.788, 1.395, -9.704], [-7.726, 5.491, -9.714], [-1.922, 1.37, -9.595], [-3.86, 5.499, -9.662], [-0.006, 5.448, -9.639], [-9.663, 2.727, -7.779], [-5.804, 2.741, -7.742], [-1.927, 2.757, -7.689], [-7.733, 4.114, -7.774], [-3.873, 4.107, -7.743], [-11.59, 4.1, -7.707], [0.015, 0.01, -5.789], [-1.933, 1.36, -5.786], [-7.74, -0.007, -5.813], [-9.66, 1.376, -5.822], [-3.874, 0.002, -5.802], [-5.808, 1.368, -5.81], [-9.673, 2.736, -3.869], [0.0, 4.104, -3.869], [-5.804, 2.736, -3.869], [-7.738, 4.104, -3.869], [-1.935, 2.736, -3.869], [-3.869, 4.104, -3.869], [-7.738, 0.0, -1.935], [-9.673, 1.368, -1.935], [-3.869, 0.0, -1.935], [-5.804, 1.368, -1.935], [0.0, 0.0, -1.935], [-1.935, 1.368, -1.935], [-5.804, 2.736, 0.0], [-7.738, 4.104, 0.0], [-1.935, 2.736, 0.0], [-3.869, 4.104, 0.0], [-9.673, 2.736, 0.0], [-11.608, 4.104, 0.0], [-3.869, 0.0, 1.935], [-5.804, 1.368, 1.935], [0.0, 0.0, 1.935], [-1.935, 1.368, 1.935], [-7.738, 0.0, 1.935], [-9.673, 1.368, 1.935], [-1.935, 2.736, 3.869], [-3.869, 4.104, 3.869], [-9.673, 2.736, 3.869], [-11.608, 4.104, 3.869], [-5.804, 2.736, 3.869], [-7.738, 4.104, 3.869], [0.001, -0.0, 5.805], [-1.933, 1.37, 5.807], [-7.745, -0.001, 5.806], [-9.675, 1.371, 5.817], [-3.873, 0.009, 5.788], [-5.811, 1.37, 5.81], [-3.876, 4.098, 7.695], [-7.752, 4.102, 7.738], [-11.603, 4.101, 7.734], [-1.933, 2.74, 7.75], [-5.817, 2.738, 7.756], [-9.678, 2.724, 7.776], [-3.88, 5.482, 9.608], [-7.759, 5.459, 9.676], [-11.602, 5.461, 9.67], [-1.924, 1.352, 9.682], [-5.832, 1.356, 9.695], [-9.679, 1.375, 9.748], [-3.883, 3.998, 11.423], [-7.744, 4.14, 11.635], [-0.014, 4.132, 11.619], [-1.926, 2.702, 11.644], [-5.838, 2.694, 11.67], [-9.682, 2.784, 11.693], [-3.857, 5.59, 13.128], [-7.975, 5.611, 13.444], [-11.401, 5.55, 13.459], [-1.845, 1.731, 13.942], [-5.887, 1.719, 13.979], [-9.71, 1.934, 14.061], [-5.619, 4.244, 14.432], [-2.182, 4.213, 14.554], [-9.68, 4.653, 15.272], [-0.21, 2.907, 15.904], [-7.54, 2.927, 15.88], [-3.904, 0.174, 16.086], [-3.923, 2.876, 16.035], [-7.115, 0.209, 16.057], [-0.645, 0.197, 16.051], [-8.316, 1.582, 18.004], [-2.213, 1.575, 17.731], [-11.004, 4.297, 17.962], [-5.507, 4.262, 17.799], [-10.946, 1.512, 18.201], [-5.503, 1.571, 18.069], [-8.339, 4.305, 18.2], [-2.306, 4.264, 18.074], [-9.233, 0.545, 20.3], [-3.506, 0.617, 20.014], [-7.129, 2.528, 20.258], [-1.389, 2.5, 20.122], [-10.039, 3.293, 20.228], [-4.29, 3.326, 20.025], [-6.34, 5.272, 20.178], [-0.63, 5.221, 20.208], [-8.136, 4.283, 22.266], [-2.6, 4.311, 22.117], [-11.119, 1.558, 22.151], [-5.306, 1.542, 22.238], [-8.171, 1.558, 22.571], [-2.527, 1.534, 22.387], [-11.037, 4.33, 22.435], [-5.369, 4.308, 22.505]]}, "structure_relaxed_in_r2scan": {"lattice_angstrom": [[0.0, 5.472, 0.0], [-11.608, 0.0, 0.0], [-3.871, -0.231, 40.574]], "species": ["Au", "Au", "Au", "Au", "Au", "Au", "Au", "Au", "Zn", "Zn", "Zn", "Zn", "Au", "Au", "Au", "Au", "Zn", "P", "Al", "Al", "P", "Al", "P", "P", "P", "Al", "P", "Al", "Al", "Al", "Al", "Al", "P", "P", "P", "Al", "P", "Al", "P", "Al", "P", "Al", "P", "Al", "P", "Al", "P", "Al", "P", "Al", "P", "Al", "P", "Al", "P", "Al", "P", "Al", "P", "Al", "P", "Al", "P", "Al", "P", "Al", "P", "Al", "P", "Al", "P", "Al", "P", "Al", "P", "Al", "P", "P", "P", "P", "Al", "Al", "Al", "Al", "Al", "Al", "P", "P", "P", "P", "P", "P", "Al", "Al", "Al", "Au", "Zn", "Zn", "Au", "Au", "Au", "Zn", "Zn", "Au", "Au", "Au", "Au", "Au", "Au", "Au", "Zn", "Zn", "Zn", "Zn", "Au", "Au", "Au", "Au", "Au", "Au", "Au", "Au", "Au", "Au", "Au", "Au", "Au", "Au", "Au", "Au", "Zn", "Zn", "Zn", "Zn"], "cartesian_positions_angstrom": [[-8.73, 3.164, -16.5], [-5.816, 0.39, -16.232], [-0.032, 3.196, -16.273], [-8.701, 0.434, -16.408], [-11.688, 0.426, -16.024], [-5.821, 3.158, -16.246], [-2.954, 3.246, -16.094], [-2.967, 0.489, -15.996], [-9.933, 4.442, -14.538], [-1.377, 2.12, -14.404], [-4.566, 4.432, -14.225], [-7.602, 2.678, -14.17], [-10.006, 1.77, -14.017], [-5.273, 1.735, -13.808], [-7.5, 5.342, -13.767], [-2.804, 0.662, -12.967], [-0.207, 0.179, -13.163], [-3.801, 4.216, -11.643], [-9.699, 2.733, -11.723], [-5.754, 2.82, -11.631], [-7.735, 4.124, -11.665], [-2.011, 2.669, -11.554], [-0.068, 4.041, -11.529], [-9.678, 1.371, -9.754], [-5.784, 1.4, -9.724], [-7.728, 5.503, -9.733], [-1.924, 1.376, -9.587], [-3.855, 5.501, -9.651], [-0.007, 5.459, -9.639], [-9.66, 2.732, -7.788], [-5.807, 2.744, -7.761], [-1.927, 2.766, -7.69], [-7.734, 4.124, -7.786], [-3.876, 4.112, -7.732], [-11.588, 4.107, -7.707], [0.018, 0.013, -5.79], [-1.933, 1.363, -5.787], [-7.739, -0.006, -5.818], [-9.659, 1.383, -5.825], [-3.878, 0.008, -5.799], [-5.811, 1.376, -5.818], [-9.673, 2.736, -3.869], [0.0, 4.104, -3.869], [-5.804, 2.736, -3.869], [-7.738, 4.104, -3.869], [-1.935, 2.736, -3.869], [-3.869, 4.104, -3.869], [-7.738, 0.0, -1.935], [-9.673, 1.368, -1.935], [-3.869, 0.0, -1.935], [-5.804, 1.368, -1.935], [0.0, 0.0, -1.935], [-1.935, 1.368, -1.935], [-5.804, 2.736, 0.0], [-7.738, 4.104, 0.0], [-1.935, 2.736, 0.0], [-3.869, 4.104, 0.0], [-9.673, 2.736, 0.0], [-11.608, 4.104, 0.0], [-3.869, 0.0, 1.935], [-5.804, 1.368, 1.935], [0.0, 0.0, 1.935], [-1.935, 1.368, 1.935], [-7.738, 0.0, 1.935], [-9.673, 1.368, 1.935], [-1.935, 2.736, 3.869], [-3.869, 4.104, 3.869], [-9.673, 2.736, 3.869], [-11.608, 4.104, 3.869], [-5.804, 2.736, 3.869], [-7.738, 4.104, 3.869], [0.0, 0.003, 5.807], [-1.934, 1.376, 5.815], [-7.742, 0.004, 5.808], [-9.674, 1.375, 5.82], [-3.872, 0.011, 5.793], [-5.809, 1.377, 5.816], [-3.873, 4.107, 7.708], [-7.749, 4.11, 7.744], [-11.603, 4.11, 7.741], [-1.931, 2.745, 7.765], [-5.814, 2.745, 7.768], [-9.676, 2.734, 7.777], [-3.875, 5.5, 9.619], [-7.756, 5.476, 9.679], [-11.6, 5.482, 9.673], [-1.924, 1.375, 9.709], [-5.826, 1.374, 9.714], [-9.675, 1.393, 9.747], [-3.873, 4.006, 11.419], [-7.745, 4.146, 11.627], [0.0, 4.148, 11.609], [-1.909, 2.724, 11.686], [-5.829, 2.71, 11.697], [-9.682, 2.788, 11.698], [-3.871, 5.62, 13.107], [-7.993, 5.594, 13.44], [-11.377, 5.507, 13.482], [-1.837, 1.7, 13.964], [-5.899, 1.709, 13.998], [-9.699, 1.93, 14.05], [-5.594, 4.237, 14.392], [-2.19, 4.196, 14.49], [-9.659, 4.621, 15.317], [-0.176, 2.878, 15.878], [-7.452, 2.939, 15.919], [-3.899, 0.16, 16.095], [-3.908, 2.87, 16.045], [-7.124, 0.206, 16.044], [-0.639, 0.144, 16.03], [-8.371, 1.59, 17.96], [-2.202, 1.562, 17.713], [-11.013, 4.281, 17.96], [-5.504, 4.24, 17.796], [-11.004, 1.481, 18.193], [-5.494, 1.55, 18.061], [-8.325, 4.312, 18.204], [-2.334, 4.258, 18.094], [-9.241, 0.552, 20.262], [-3.508, 0.612, 20.012], [-7.141, 2.511, 20.233], [-1.4, 2.495, 20.116], [-10.053, 3.286, 20.166], [-4.322, 3.295, 20.04], [-6.331, 5.272, 20.174], [-0.645, 5.23, 20.211], [-8.138, 4.282, 22.201], [-2.632, 4.296, 22.074], [-11.083, 1.563, 22.118], [-5.334, 1.527, 22.226], [-8.16, 1.532, 22.546], [-2.556, 1.509, 22.388], [-11.027, 4.323, 22.388], [-5.39, 4.317, 22.52]]}}, {"contact_face": "(100)", "contact_strains_percent": [2.4, -3.1], "area_angstrom2": 63.5, "formula": "Al39Au39P39Zn16", "electron_barrier_eV": 0.97, "hole_barrier_eV": 1.29, "interface_energy_J_per_m2": 0.83, "k_mesh": [6, 2, 1], "largest_force_eV_per_angstrom": 0.051, "relaxation_settled": true, "thickest_mixed_layer_angstrom": 0.0, "contact_atoms": 55, "contact_atoms_over_3.6_angstrom_from_the_semiconductors": 39, "structure_from_the_learned_potential": {"lattice_angstrom": [[0.0, 5.472, 0.0], [-11.608, 0.0, 0.0], [-1.558, -2.226, 40.481]], "species": ["Au", "Au", "Au", "Au", "Au", "Au", "Au", "Au", "Zn", "Zn", "Zn", "Au", "Zn", "Au", "Au", "Au", "Zn", "P", "Al", "Al", "P", "Al", "P", "P", "P", "Al", "P", "Al", "Al", "Al", "Al", "Al", "P", "P", "P", "Al", "P", "Al", "P", "Al", "P", "Al", "P", "Al", "P", "Al", "P", "Al", "P", "Al", "P", "Al", "P", "Al", "P", "Al", "P", "Al", "P", "Al", "P", "Al", "P", "Al", "P", "Al", "P", "Al", "P", "Al", "P", "Al", "P", "Al", "P", "Al", "P", "P", "P", "P", "Al", "Al", "Al", "Al", "Al", "Al", "P", "P", "P", "P", "P", "P", "Al", "Al", "Al", "Au", "Zn", "Zn", "Au", "Zn", "Au", "Au", "Au", "Au", "Au", "Au", "Au", "Au", "Au", "Zn", "Zn", "Zn", "Zn", "Au", "Au", "Au", "Au", "Au", "Au", "Au", "Au", "Au", "Au", "Au", "Au", "Au", "Au", "Au", "Au", "Zn", "Zn", "Zn", "Zn"], "cartesian_positions_angstrom": [[-8.672, 3.186, -16.472], [-0.067, 3.239, -16.238], [-5.826, 0.415, -16.252], [-8.644, 0.469, -16.384], [-11.698, 0.469, -16.071], [-5.848, 3.174, -16.219], [-3.019, 3.237, -16.087], [-3.002, 0.483, -16.036], [-9.975, 4.467, -14.564], [-1.401, 2.128, -14.395], [-4.549, 4.482, -14.232], [-10.034, 1.8, -14.015], [-7.611, 2.697, -14.087], [-5.295, 1.706, -13.79], [-7.623, 5.397, -13.728], [-2.804, 0.686, -12.943], [-0.233, 0.221, -13.13], [-3.811, 4.208, -11.686], [-9.682, 2.716, -11.71], [-5.747, 2.792, -11.62], [-7.723, 4.119, -11.666], [-1.997, 2.672, -11.557], [-0.043, 4.036, -11.545], [-9.677, 1.353, -9.75], [-5.787, 1.39, -9.707], [-7.726, 5.488, -9.717], [-1.924, 1.366, -9.594], [-3.861, 5.492, -9.661], [-0.007, 5.447, -9.64], [-9.662, 2.725, -7.78], [-5.805, 2.739, -7.744], [-1.927, 2.756, -7.69], [-7.734, 4.112, -7.777], [-3.874, 4.103, -7.74], [-11.589, 4.099, -7.708], [0.015, 0.01, -5.791], [-1.934, 1.359, -5.787], [-7.739, -0.007, -5.815], [-9.66, 1.376, -5.823], [-3.876, 0.002, -5.803], [-5.809, 1.369, -5.812], [-9.673, 2.736, -3.869], [0.0, 4.104, -3.869], [-5.804, 2.736, -3.869], [-7.738, 4.104, -3.869], [-1.935, 2.736, -3.869], [-3.869, 4.104, -3.869], [-7.738, 0.0, -1.935], [-9.673, 1.368, -1.935], [-3.869, 0.0, -1.935], [-5.804, 1.368, -1.935], [0.0, 0.0, -1.935], [-1.935, 1.368, -1.935], [-5.804, 2.736, 0.0], [-7.738, 4.104, 0.0], [-1.935, 2.736, 0.0], [-3.869, 4.104, 0.0], [-9.673, 2.736, 0.0], [-11.608, 4.104, 0.0], [-3.869, 0.0, 1.935], [-5.804, 1.368, 1.935], [0.0, 0.0, 1.935], [-1.935, 1.368, 1.935], [-7.738, 0.0, 1.935], [-9.673, 1.368, 1.935], [-1.935, 2.736, 3.869], [-3.869, 4.104, 3.869], [-9.673, 2.736, 3.869], [-11.608, 4.104, 3.869], [-5.804, 2.736, 3.869], [-7.738, 4.104, 3.869], [-0.0, 0.001, 5.802], [-1.936, 1.365, 5.802], [-7.742, -0.003, 5.806], [-9.674, 1.368, 5.814], [-3.875, 0.003, 5.803], [-5.81, 1.368, 5.807], [-3.878, 4.096, 7.728], [-11.608, 4.097, 7.732], [-7.748, 4.107, 7.746], [-1.944, 2.737, 7.733], [-5.812, 2.733, 7.746], [-9.677, 2.733, 7.758], [-11.615, 5.476, 9.652], [-7.747, 5.488, 9.671], [-3.877, 5.438, 9.673], [-1.952, 1.337, 9.65], [-5.799, 1.353, 9.682], [-9.691, 1.384, 9.73], [-0.037, 4.126, 11.615], [-7.711, 4.117, 11.588], [-3.852, 4.076, 11.609], [-5.794, 2.717, 11.616], [-1.924, 2.663, 11.596], [-9.654, 2.783, 11.664], [-0.837, 0.419, 13.074], [-7.636, 5.435, 13.471], [-3.695, 5.266, 13.62], [-5.734, 1.692, 13.845], [-0.123, 2.923, 13.887], [-9.219, 1.974, 13.954], [-2.644, 2.177, 14.031], [-1.658, 4.393, 15.563], [-11.137, 0.951, 15.734], [-4.461, 3.631, 15.676], [-7.409, 3.634, 15.699], [-7.484, 0.868, 15.942], [-10.414, 3.722, 15.964], [-4.234, 0.868, 16.026], [-0.254, 5.055, 17.822], [-5.889, 4.952, 17.642], [-2.98, 2.423, 17.716], [-8.971, 2.293, 17.638], [-2.942, 5.069, 18.087], [-8.986, 5.063, 17.972], [-0.385, 2.3, 18.048], [-5.886, 2.273, 17.94], [-1.259, 4.072, 20.115], [-7.005, 4.051, 19.907], [-10.736, 0.534, 20.087], [-4.929, 0.51, 20.017], [-2.074, 1.335, 20.186], [-7.812, 1.342, 19.88], [-9.959, 3.258, 19.972], [-4.144, 3.257, 20.052], [-0.191, 2.357, 22.066], [-5.966, 2.268, 22.025], [-8.724, 5.04, 21.943], [-3.155, 5.03, 22.158], [-0.259, 5.06, 22.358], [-5.938, 5.006, 22.327], [-8.759, 2.326, 22.195], [-3.146, 2.355, 22.448]]}, "structure_relaxed_in_r2scan": {"lattice_angstrom": [[0.0, 5.472, 0.0], [-11.608, 0.0, 0.0], [-1.574, -2.262, 40.42]], "species": ["Au", "Au", "Au", "Au", "Au", "Au", "Au", "Au", "Zn", "Zn", "Zn", "Au", "Zn", "Au", "Au", "Au", "Zn", "P", "Al", "Al", "P", "Al", "P", "P", "P", "Al", "P", "Al", "Al", "Al", "Al", "Al", "P", "P", "P", "Al", "P", "Al", "P", "Al", "P", "Al", "P", "Al", "P", "Al", "P", "Al", "P", "Al", "P", "Al", "P", "Al", "P", "Al", "P", "Al", "P", "Al", "P", "Al", "P", "Al", "P", "Al", "P", "Al", "P", "Al", "P", "Al", "P", "Al", "P", "Al", "P", "P", "P", "P", "Al", "Al", "Al", "Al", "Al", "Al", "P", "P", "P", "P", "P", "P", "Al", "Al", "Al", "Au", "Zn", "Zn", "Au", "Zn", "Au", "Au", "Au", "Au", "Au", "Au", "Au", "Au", "Au", "Zn", "Zn", "Zn", "Zn", "Au", "Au", "Au", "Au", "Au", "Au", "Au", "Au", "Au", "Au", "Au", "Au", "Au", "Au", "Au", "Au", "Zn", "Zn", "Zn", "Zn"], "cartesian_positions_angstrom": [[-8.665, 3.173, -16.49], [-0.05, 3.222, -16.256], [-5.806, 0.396, -16.256], [-8.626, 0.449, -16.378], [-11.689, 0.453, -16.018], [-5.831, 3.162, -16.21], [-3.001, 3.247, -16.103], [-2.992, 0.498, -16.035], [-9.946, 4.443, -14.581], [-1.389, 2.129, -14.411], [-4.532, 4.454, -14.258], [-10.024, 1.777, -14.02], [-7.623, 2.7, -14.106], [-5.306, 1.692, -13.798], [-7.575, 5.366, -13.709], [-2.816, 0.678, -12.976], [-0.218, 0.163, -13.183], [-3.81, 4.202, -11.67], [-9.696, 2.72, -11.722], [-5.767, 2.8, -11.629], [-7.736, 4.113, -11.632], [-2.014, 2.664, -11.554], [-0.067, 4.034, -11.542], [-9.683, 1.364, -9.748], [-5.783, 1.393, -9.712], [-7.729, 5.503, -9.716], [-1.929, 1.367, -9.589], [-3.859, 5.488, -9.665], [-0.01, 5.45, -9.646], [-9.663, 2.73, -7.789], [-5.806, 2.742, -7.757], [-1.93, 2.759, -7.692], [-7.735, 4.118, -7.776], [-3.875, 4.107, -7.738], [-11.592, 4.102, -7.71], [0.016, 0.01, -5.794], [-1.934, 1.361, -5.787], [-7.74, -0.007, -5.817], [-9.662, 1.381, -5.825], [-3.878, 0.005, -5.804], [-5.811, 1.374, -5.815], [-9.673, 2.736, -3.869], [0.0, 4.104, -3.869], [-5.804, 2.736, -3.869], [-7.738, 4.104, -3.869], [-1.935, 2.736, -3.869], [-3.869, 4.104, -3.869], [-7.738, 0.0, -1.935], [-9.673, 1.368, -1.935], [-3.869, 0.0, -1.935], [-5.804, 1.368, -1.935], [0.0, 0.0, -1.935], [-1.935, 1.368, -1.935], [-5.804, 2.736, 0.0], [-7.738, 4.104, 0.0], [-1.935, 2.736, 0.0], [-3.869, 4.104, 0.0], [-9.673, 2.736, 0.0], [-11.608, 4.104, 0.0], [-3.869, 0.0, 1.935], [-5.804, 1.368, 1.935], [0.0, 0.0, 1.935], [-1.935, 1.368, 1.935], [-7.738, 0.0, 1.935], [-9.673, 1.368, 1.935], [-1.935, 2.736, 3.869], [-3.869, 4.104, 3.869], [-9.673, 2.736, 3.869], [-11.608, 4.104, 3.869], [-5.804, 2.736, 3.869], [-7.738, 4.104, 3.869], [0.0, 0.004, 5.802], [-1.939, 1.368, 5.802], [-7.744, -0.002, 5.81], [-9.674, 1.375, 5.821], [-3.88, 0.006, 5.803], [-5.814, 1.374, 5.812], [-3.884, 4.104, 7.73], [-11.611, 4.104, 7.731], [-7.75, 4.115, 7.755], [-1.948, 2.746, 7.732], [-5.816, 2.739, 7.759], [-9.678, 2.74, 7.772], [-11.618, 5.492, 9.645], [-7.75, 5.506, 9.683], [-3.885, 5.457, 9.673], [-1.955, 1.348, 9.645], [-5.806, 1.374, 9.7], [-9.694, 1.4, 9.748], [-0.048, 4.132, 11.58], [-7.721, 4.156, 11.61], [-3.852, 4.08, 11.591], [-5.809, 2.736, 11.652], [-1.923, 2.666, 11.596], [-9.66, 2.82, 11.677], [-0.758, 0.428, 13.065], [-7.55, 5.385, 13.557], [-3.808, 5.262, 13.592], [-5.747, 1.744, 13.892], [-0.13, 2.918, 13.884], [-9.192, 2.025, 13.988], [-2.663, 2.144, 14.011], [-1.647, 4.447, 15.523], [-11.135, 0.946, 15.727], [-4.378, 3.604, 15.724], [-7.392, 3.634, 15.696], [-7.477, 0.872, 15.97], [-10.504, 3.724, 16.015], [-4.201, 0.842, 16.017], [-0.273, 5.085, 17.84], [-5.878, 4.931, 17.604], [-2.975, 2.357, 17.768], [-8.995, 2.279, 17.612], [-2.959, 5.002, 18.09], [-8.969, 5.033, 17.95], [-0.333, 2.285, 18.073], [-5.886, 2.256, 17.935], [-1.255, 4.064, 20.09], [-6.98, 4.039, 19.888], [-10.693, 0.525, 20.108], [-4.936, 0.518, 19.99], [-2.069, 1.312, 20.128], [-7.833, 1.324, 19.84], [-9.936, 3.276, 19.976], [-4.162, 3.247, 20.076], [-0.226, 2.329, 22.024], [-5.99, 2.232, 21.984], [-8.671, 5.016, 21.926], [-3.18, 5.032, 22.107], [-0.256, 4.995, 22.347], [-5.924, 4.971, 22.301], [-8.756, 2.299, 22.173], [-3.14, 2.354, 22.442]]}}], "notes_on_the_results": {"notes": ["the search could add or remove atoms at the chemical potentials given, as if from a reservoir, and the interface energy includes what that gained; had the two crystals been their only source, with pure elements left over, the same cells would give 0.98 J/m², or less if those elements reacted in turn"]}, "run_times": ["structure search with the learned potential PET-MAD, 3 runs (133 to 134 atoms): 572 to 877 s each on 16 vCPUs (AMD EPYC).", "r²SCAN relaxation in our DFT code, 3 runs (133 to 134 atoms): 102 to 141 s each on 16 vCPUs (AMD EPYC, Intel Xeon).", "r²SCAN single point in our DFT code (133 atoms): 340 s on 16 vCPUs (AMD EPYC).", "r²SCAN single point in our DFT code, 2 runs (133 to 134 atoms): 123 to 142 s each on 16 vCPUs (AMD EPYC, Intel Xeon)."]}